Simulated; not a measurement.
{"formula": "Y2PdTe", "space_group": "Cmcm", "property": "electric field gradients and quadrupole couplings", "method": {"name": "r²SCAN+rVV10", "program": "our DFT code", "known_error": "In our tests on 74 crystals, 83 quadrupole couplings of various elements lay typically 10% from the measured ones, and within 25% four times in five, though small ones can be far off."}, "notes": ["The gradients are for atoms at rest. Vzz is the tensor's principal value of largest size. A coupling is the size of eQVzz/h, for the isotope's tabulated quadrupole moment Q (Stone, IAEA, INDC(NDS)-0833, 2021). A site's number counts its element's sites in the structure's order.", "Spin–orbit coupling is left out, which can move the gradients at and beside Te. In our tests it moved some heavy elements' by next to nothing, and Bi's in Bi₂Se₃ by over half.", "The gradient at Pd is what is left of large parts that cancel. In our repeats of gradients over 0.3 × 10²¹ V/m² that passed our other checks, our DFT code's and VASP's sizes differed by over a quarter at 3 of 36 sites of Pd and 12 of 55 of Pt."], "caution": "Some of these results are doubtful; see the notes after them.", "structure": {"cell": {"a": 4.001, "b": 22.852, "c": 4.495}, "sites": [["Y", "4c", 0, 0.0573, 0.25], ["Y", "4c", 0, 0.336, 0.25], ["Pd", "4c", 0, 0.4602, 0.25], ["Te", "4c", 0, 0.1944, 0.25]], "relaxed_in": "r²SCAN+rVV10", "starting_structure": "a calculated one from the Alexandria database"}, "values": {"sites": {"Y1": {"Vzz_1e21_V_per_m2": 5.51, "asymmetry": 0.3}, "Y2": {"Vzz_1e21_V_per_m2": -1.2, "asymmetry": 0.08}, "Pd": {"Vzz_1e21_V_per_m2": -7.35, "asymmetry": 0.17, "Vzz_axis": "along c", "isotope": "105Pd", "quadrupole_coupling_size_MHz": 117, "highest_NQR_line_MHz": 35.0}, "Te": {"Vzz_1e21_V_per_m2": 4.49, "asymmetry": 0.82}}}, "ground_state": {"method": "r²SCAN+rVV10", "program": "our DFT code", "energy_above_hull_meV_per_atom": 39, "magnetic_order": "none"}, "notes_on_the_results": {"notes": ["By Löwdin's projections, Pd's d orbitals hold 9.29 electrons, and dxy + dx²−y² − (dxz + dyz)/2 − dz² is −0.01, with z along the axis of Vzz. These counts move charge from anions to cations, so they compare only between sites with like neighbours, and to about 0.03 electron. A positive imbalance makes Vzz more positive, but uneven p orbitals, which aren't counted, often outweigh it.", "At Y1, Y2 and Te, a coarser mesh of k-points may change the gradient by up to a quarter, or by 0.04 × 10²¹ V/m² where it is small.", "Where the asymmetry is near 1, Vzz's sign and axis say little."]}, "run_times": {"this_property": ["Our DFT code, r²SCAN+rVV10 single point with electric field gradients, 2 runs (8 atoms): 20 s (1,120 k-points) and 30 s (1,920 k-points) on 16 vCPUs (AMD EPYC).", "Our DFT code, r²SCAN+rVV10 single point (8 atoms, 480 k-points): 14 s on 16 vCPUs (AMD EPYC).", "Together these used 17 vCPU-minutes."]}}